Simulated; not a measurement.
{"material": "monolayer HfSe₂ on NbSe₂", "family": "contacts to monolayer semiconductors", "design": {"channel": "HfSe2", "contact": "NbSe2", "face": null}, "system": "monolayer HfSe₂ on NbSe₂", "channel": "HfSe₂", "contact": "NbSe₂", "contact_structure": "2H", "contact_face": "(0001)", "method": "One unstrained sheet on a slab of the contact, relaxed in r²SCAN+rVV10 by our DFT code, with 0.1 eV of Gaussian smearing, from a structure that the learned potential PET-MAD had chosen and relaxed. The free sheet's HSE06 band edges, with spin–orbit shifts from r²SCAN in VASP, are placed by the electrostatic potential at the sheet's innermost atoms. The values are the cells' weighted mean.", "check_against_measurements": {"summary": "Against published spectra of 18 monolayers on clean conductors (such as those of Bruix et al.), hole barriers were 0.20 eV off (root mean square, and 0.64 at worst), and the change from one channel to another 0.13 eV off, while three monolayer transistors' electron barriers (Xing et al. and Liu et al.) were 0.16 to 0.63 eV under the calculated ones. The change from one contact to another is much less sure: in those spectra it was 0.23 eV off, no better than predicting no change (0.20), and in devices, mostly of thicker flakes that were calculated as one sheet, it was 0.34 eV off against 0.42, a gain that rests on one laboratory's series, with only 5 of 14 large calculated changes measured at half their size or more. One more measured contact gave no result, as its relaxation didn't settle. A later comparison, with one spectrum each of MoSSe, WSSe, PtTe₂, phosphorene, arsenene and PbI₂ (such as that of Sakano et al.), was worse: their hole barriers were 0.38 eV off (0.73 for phosphorene), and a change of channel 0.41 eV, against 0.73 for predicting none. Beyond those, only the dichalcogenides of Mo and W, PtSe₂, InSe and GaSe were compared. The other properties, the metallic compounds and most of the other contacts weren't.", "properties": {"electron barrier": {"bar": "missed, with an error of 0.23 eV in a change of contact in spectra, against 0.20 for predicting no change, though it met the bar in devices and, over all the spectra, for a change of channel", "least_change_taken_as_resolved": "0.45 eV"}, "hole barrier": {"bar": "missed, with an error of 0.23 eV in a change of contact in spectra, against 0.20 for predicting no change, though it met the bar in devices and, over all the spectra, for a change of channel", "least_change_taken_as_resolved": "0.45 eV"}}, "failed": {"a barrier's change between two contacts, against spectra": "an error in a change of 0.23 eV, against a bar of 0.40 and 0.20 for predicting no change, though it beat that against devices"}}, "limits": "This is an ideal, clean and static contact to an undoped sheet, unlike a metal that is evaporated straight onto one. The free sheet's edges are moved rigidly, which leaves out the contact's screening of the gap and the mixing of their states. Barriers read from transistors can be far lower. Only pure Fe, Co and Ni have spin, and no charge density wave is looked for, though a contact's free top layer can relax into one. The sheet can shift one thin slab's work function by up to about 0.3 eV.", "definitions": "The electron barrier is the sheet's conduction edge less the Fermi level, and the hole barrier the Fermi level less its valence edge. The spacing is between the two facing planes of atoms. The work of separation parts the two without letting either relax.", "free_sheet": {"structure": "1T", "lattice_A": [3.754, 3.754], "ionisation_energy_eV": 5.908, "electron_affinity_eV": 4.772}, "values": {"electron_barrier_eV": 0.888, "hole_barrier_eV": 0.248, "work_function_of_slab_underside_eV": 5.788, "vacuum_level_change_on_adding_sheet_eV": -0.136, "rigid_work_of_separation_J_per_m2": 0.265, "spacing_between_outer_planes_A": 3.379}, "cells": [{"contact_thickness": "2 layers", "contact_strains": [-0.006, -0.006], "area_A2": 195.32, "weight": 0.872, "values": {"electron_barrier_eV": 0.872, "hole_barrier_eV": 0.264, "work_function_of_slab_underside_eV": 5.774, "vacuum_level_change_on_adding_sheet_eV": -0.138, "rigid_work_of_separation_J_per_m2": 0.267, "spacing_between_outer_planes_A": 3.379}, "largest_force_eV_per_A": 0.048, "structure_from_learned_potential": {"cell_A": [[15.018, 0.0, 0.0], [-7.509, 13.006, 0.0], [0.0, 0.0, 30.247]], "symbols": ["Hf", "Se", "Se", "Hf", "Se", "Se", "Hf", "Se", "Se", "Hf", "Se", "Se", "Hf", "Se", "Se", "Hf", "Se", "Se", "Hf", "Se", "Se", "Hf", "Se", "Se", "Hf", "Se", "Se", "Hf", "Se", "Se", "Hf", "Se", "Se", "Hf", "Se", "Se", "Hf", "Se", "Se", "Hf", "Se", "Se", "Hf", "Se", "Se", "Hf", "Se", "Se", "Se", "Se", "Se", "Se", "Se", "Se", "Se", "Se", "Se", "Se", "Se", "Se", "Se", "Se", "Se", "Se", "Se", "Se", "Se", "Nb", "Nb", "Nb", "Nb", "Nb", "Nb", "Nb", "Nb", "Nb", "Nb", "Nb", "Nb", "Nb", "Nb", "Nb", "Nb", "Nb", "Nb", "Nb", "Se", "Se", "Se", "Se", "Se", "Se", "Se", "Se", "Se", "Se", "Se", "Se", "Se", "Se", "Se", "Se", "Se", "Se", "Se", "Se", "Se", "Se", "Se", "Se", "Se", "Se", "Se", "Se", "Se", "Se", "Se", "Se", "Se", "Se", "Se", "Se", "Se", "Se", "Nb", "Nb", "Nb", "Nb", "Nb", "Nb", "Nb", "Nb", "Nb", "Nb", "Nb", "Nb", "Nb", "Nb", "Nb", "Nb", "Nb", "Nb", "Nb", "Se", "Se", "Se", "Se", "Se", "Se", "Se", "Se", "Se", "Se", "Se", "Se", "Se", "Se", "Se", "Se", "Se", "Se", "Se"], "positions_A": [[3.646, 9.504, 21.686], [3.649, 11.673, 23.247], [5.535, 10.591, 20.146], [1.77, 12.753, 21.698], [1.774, 14.931, 23.246], [3.646, 13.836, 20.146], [-0.102, 16.007, 21.691], [-0.105, 18.183, 23.243], [1.774, 17.098, 20.132], [-1.985, 19.265, 21.687], [-1.985, 21.433, 23.244], [-0.106, 20.353, 20.134], [7.406, 9.506, 21.697], [7.408, 11.68, 23.247], [9.281, 10.59, 20.134], [5.525, 12.756, 21.695], [5.524, 14.931, 23.247], [7.401, 13.849, 20.145], [3.648, 16.009, 21.688], [3.649, 18.179, 23.243], [5.529, 17.093, 20.133], [1.768, 19.258, 21.69], [1.774, 21.431, 23.246], [3.651, 20.339, 20.142], [11.156, 9.504, 21.689], [11.157, 11.678, 23.243], [13.03, 10.594, 20.142], [9.282, 12.755, 21.687], [9.282, 14.927, 23.244], [11.162, 13.839, 20.131], [7.401, 16.01, 21.695], [7.405, 18.182, 23.245], [9.279, 17.088, 20.132], [5.526, 19.258, 21.689], [5.526, 21.432, 23.241], [7.408, 20.349, 20.142], [14.911, 9.506, 21.688], [14.911, 11.676, 23.247], [16.789, 10.594, 20.134], [13.035, 12.759, 21.69], [13.035, 14.929, 23.243], [14.92, 13.843, 20.136], [11.154, 16.004, 21.688], [11.157, 18.181, 23.241], [13.037, 17.094, 20.155], [9.282, 19.257, 21.688], [9.282, 21.432, 23.241], [11.155, 20.346, 20.13], [-4.348, 11.631, 16.764], [-3.957, 8.217, 16.74], [-1.18, 10.255, 16.74], [1.578, 12.316, 16.763], [-0.804, 6.832, 16.739], [1.972, 8.886, 16.765], [4.73, 10.948, 16.738], [-0.397, 3.412, 16.763], [2.37, 5.473, 16.754], [5.14, 7.52, 16.758], [7.895, 9.575, 16.762], [-0.004, -0.016, 16.738], [2.76, 2.051, 16.758], [5.527, 4.1, 16.706], [8.299, 6.146, 16.758], [5.916, 0.676, 16.756], [8.685, 2.724, 16.756], [11.453, 4.786, 16.765], [11.859, 1.368, 16.738], [-3.168, 10.046, 15.076], [-2.78, 6.6, 15.075], [0.01, 8.664, 15.075], [2.751, 10.715, 15.08], [0.394, 5.231, 15.082], [3.158, 7.302, 15.084], [5.93, 9.34, 15.08], [0.793, 1.83, 15.08], [3.528, 3.87, 15.068], [6.334, 5.948, 15.069], [9.075, 7.981, 15.082], [-6.319, 11.395, 15.08], [3.944, 0.447, 15.084], [6.725, 2.485, 15.068], [9.487, 4.556, 15.084], [-0.392, 12.094, 15.082], [9.866, 1.132, 15.081], [12.648, 3.202, 15.08], [5.529, 12.772, 15.067], [-4.351, 11.634, 13.404], [-3.958, 8.21, 13.413], [-1.185, 10.264, 13.412], [1.578, 12.315, 13.408], [-0.794, 6.836, 13.413], [1.977, 8.892, 13.404], [4.737, 10.941, 13.411], [-0.398, 3.416, 13.407], [2.365, 5.478, 13.406], [5.132, 7.526, 13.405], [7.901, 9.578, 13.408], [0.003, -0.005, 13.411], [2.763, 2.042, 13.403], [5.53, 4.102, 13.414], [8.305, 6.153, 13.405], [5.92, 0.672, 13.406], [8.696, 2.733, 13.406], [11.456, 4.783, 13.404], [11.85, 1.369, 13.411], [-2.371, 11.865, 10.343], [-1.976, 8.442, 10.343], [0.79, 10.496, 10.343], [3.557, 12.55, 10.343], [1.186, 7.073, 10.343], [3.952, 9.127, 10.343], [6.718, 11.18, 10.343], [1.581, 3.651, 10.343], [4.347, 5.704, 10.343], [7.114, 7.758, 10.343], [-5.138, 9.811, 10.343], [1.976, 0.228, 10.343], [4.742, 2.282, 10.343], [7.509, 4.335, 10.343], [10.275, 6.389, 10.343], [7.904, 0.913, 10.343], [10.671, 2.966, 10.343], [-1.581, 5.02, 10.343], [13.832, 1.597, 10.343], [-3.162, 10.04, 8.68], [-2.766, 6.617, 8.68], [0.0, 8.671, 8.68], [2.766, 10.724, 8.68], [0.395, 5.248, 8.68], [3.162, 7.302, 8.68], [5.928, 9.355, 8.68], [0.79, 1.825, 8.68], [3.557, 3.879, 8.68], [6.323, 5.932, 8.68], [9.09, 7.986, 8.68], [-6.323, 11.409, 8.68], [3.952, 0.456, 8.68], [6.718, 2.51, 8.68], [9.485, 4.564, 8.68], [-0.395, 12.093, 8.68], [9.88, 1.141, 8.68], [12.647, 3.194, 8.68], [5.533, 12.778, 8.68], [-2.371, 11.865, 7.0], [-1.976, 8.442, 7.0], [0.79, 10.496, 7.0], [3.557, 12.55, 7.0], [1.186, 7.073, 7.0], [3.952, 9.127, 7.0], [6.718, 11.18, 7.0], [1.581, 3.651, 7.0], [4.347, 5.704, 7.0], [7.114, 7.758, 7.0], [-5.138, 9.811, 7.0], [1.976, 0.228, 7.0], [4.742, 2.282, 7.0], [7.509, 4.335, 7.0], [10.275, 6.389, 7.0], [7.904, 0.913, 7.0], [10.671, 2.966, 7.0], [-1.581, 5.02, 7.0], [13.832, 1.597, 7.0]]}, "structure_after_dft": {"cell_A": [[15.018, 0.0, 0.0], [-7.509, 13.006, 0.0], [0.0, 0.0, 30.247]], "symbols": ["Hf", "Se", "Se", "Hf", "Se", "Se", "Hf", "Se", "Se", "Hf", "Se", "Se", "Hf", "Se", "Se", "Hf", "Se", "Se", "Hf", "Se", "Se", "Hf", "Se", "Se", "Hf", "Se", "Se", "Hf", "Se", "Se", "Hf", "Se", "Se", "Hf", "Se", "Se", "Hf", "Se", "Se", "Hf", "Se", "Se", "Hf", "Se", "Se", "Hf", "Se", "Se", "Se", "Se", "Se", "Se", "Se", "Se", "Se", "Se", "Se", "Se", "Se", "Se", "Se", "Se", "Se", "Se", "Se", "Se", "Se", "Nb", "Nb", "Nb", "Nb", "Nb", "Nb", "Nb", "Nb", "Nb", "Nb", "Nb", "Nb", "Nb", "Nb", "Nb", "Nb", "Nb", "Nb", "Nb", "Se", "Se", "Se", "Se", "Se", "Se", "Se", "Se", "Se", "Se", "Se", "Se", "Se", "Se", "Se", "Se", "Se", "Se", "Se", "Se", "Se", "Se", "Se", "Se", "Se", "Se", "Se", "Se", "Se", "Se", "Se", "Se", "Se", "Se", "Se", "Se", "Se", "Se", "Nb", "Nb", "Nb", "Nb", "Nb", "Nb", "Nb", "Nb", "Nb", "Nb", "Nb", "Nb", "Nb", "Nb", "Nb", "Nb", "Nb", "Nb", "Nb", "Se", "Se", "Se", "Se", "Se", "Se", "Se", "Se", "Se", "Se", "Se", "Se", "Se", "Se", "Se", "Se", "Se", "Se", "Se"], "positions_A": [[3.65, 9.507, 21.67], [3.653, 11.672, 23.233], [5.537, 10.589, 20.124], [1.773, 12.759, 21.686], [1.772, 14.932, 23.234], [3.643, 13.838, 20.124], [-0.102, 16.011, 21.671], [-0.104, 18.18, 23.229], [1.776, 17.101, 20.112], [-1.982, 19.264, 21.67], [-1.984, 21.427, 23.233], [-0.106, 20.353, 20.115], [7.406, 9.509, 21.685], [7.408, 11.68, 23.233], [9.283, 10.591, 20.117], [5.528, 12.76, 21.674], [5.523, 14.928, 23.233], [7.403, 13.853, 20.124], [3.649, 16.012, 21.671], [3.65, 18.175, 23.234], [5.529, 17.096, 20.117], [1.773, 19.262, 21.677], [1.773, 21.43, 23.237], [3.652, 20.34, 20.126], [11.158, 9.508, 21.679], [11.157, 11.679, 23.234], [13.03, 10.594, 20.126], [9.284, 12.76, 21.671], [9.287, 14.927, 23.233], [11.164, 13.838, 20.111], [7.404, 16.012, 21.685], [7.406, 18.18, 23.237], [9.278, 17.09, 20.115], [5.528, 19.262, 21.678], [5.528, 21.43, 23.234], [7.41, 20.351, 20.126], [14.915, 9.509, 21.678], [14.913, 11.676, 23.238], [16.79, 10.593, 20.117], [13.037, 12.76, 21.677], [13.038, 14.927, 23.229], [14.921, 13.842, 20.116], [11.159, 16.009, 21.671], [11.158, 18.178, 23.229], [13.037, 17.095, 20.126], [9.283, 19.262, 21.677], [9.286, 21.432, 23.234], [11.153, 20.346, 20.111], [-4.359, 11.647, 16.765], [-3.948, 8.206, 16.705], [-1.196, 10.267, 16.704], [1.576, 12.318, 16.798], [-0.786, 6.853, 16.701], [1.991, 8.902, 16.765], [4.731, 10.936, 16.696], [-0.398, 3.426, 16.797], [2.369, 5.495, 16.758], [5.127, 7.539, 16.747], [7.909, 9.58, 16.796], [0.016, -0.002, 16.698], [2.762, 2.039, 16.748], [5.533, 4.108, 16.659], [8.318, 6.15, 16.758], [5.911, 0.671, 16.757], [8.708, 2.74, 16.746], [11.457, 4.775, 16.766], [11.848, 1.384, 16.701], [-3.223, 10.061, 15.064], [-2.759, 6.553, 15.065], [0.05, 8.714, 15.064], [2.716, 10.75, 15.07], [0.407, 5.179, 15.073], [3.138, 7.302, 15.072], [6.024, 9.315, 15.069], [0.776, 1.927, 15.069], [3.468, 3.869, 15.069], [6.363, 6.013, 15.068], [9.027, 8.004, 15.074], [-6.324, 11.357, 15.069], [3.962, 0.436, 15.071], [6.765, 2.436, 15.068], [9.5, 4.582, 15.071], [-0.344, 12.132, 15.073], [9.803, 1.078, 15.07], [12.688, 3.219, 15.07], [5.531, 12.777, 15.061], [-4.364, 11.649, 13.386], [-3.952, 8.199, 13.427], [-1.2, 10.274, 13.426], [1.574, 12.315, 13.356], [-0.779, 6.853, 13.43], [1.995, 8.905, 13.386], [4.736, 10.931, 13.433], [-0.4, 3.43, 13.357], [2.366, 5.491, 13.395], [5.122, 7.538, 13.401], [7.914, 9.579, 13.358], [0.019, 0.004, 13.431], [2.765, 2.036, 13.401], [5.533, 4.107, 13.46], [8.316, 6.155, 13.393], [5.916, 0.67, 13.394], [8.709, 2.745, 13.403], [11.458, 4.771, 13.385], [11.841, 1.382, 13.43], [-2.371, 11.865, 10.362], [-1.976, 8.442, 10.362], [0.79, 10.496, 10.362], [3.557, 12.55, 10.362], [1.186, 7.073, 10.362], [3.952, 9.127, 10.362], [6.718, 11.18, 10.362], [1.581, 3.651, 10.362], [4.347, 5.704, 10.362], [7.114, 7.758, 10.362], [-5.138, 9.811, 10.362], [1.976, 0.228, 10.362], [4.742, 2.282, 10.362], [7.509, 4.335, 10.362], [10.275, 6.389, 10.362], [7.904, 0.913, 10.362], [10.671, 2.966, 10.362], [-1.581, 5.02, 10.362], [13.832, 1.597, 10.362], [-3.162, 10.04, 8.701], [-2.766, 6.617, 8.701], [0.0, 8.671, 8.701], [2.766, 10.724, 8.701], [0.395, 5.248, 8.701], [3.162, 7.302, 8.701], [5.928, 9.355, 8.701], [0.79, 1.825, 8.701], [3.557, 3.879, 8.701], [6.323, 5.932, 8.701], [9.09, 7.986, 8.701], [-6.323, 11.409, 8.701], [3.952, 0.456, 8.701], [6.718, 2.51, 8.701], [9.485, 4.564, 8.701], [-0.395, 12.093, 8.701], [9.88, 1.141, 8.701], [12.647, 3.194, 8.701], [5.533, 12.778, 8.701], [-2.371, 11.865, 7.023], [-1.976, 8.442, 7.023], [0.79, 10.496, 7.023], [3.557, 12.55, 7.023], [1.186, 7.073, 7.023], [3.952, 9.127, 7.023], [6.718, 11.18, 7.023], [1.581, 3.651, 7.023], [4.347, 5.704, 7.023], [7.114, 7.758, 7.023], [-5.138, 9.811, 7.023], [1.976, 0.228, 7.023], [4.742, 2.282, 7.023], [7.509, 4.335, 7.023], [10.275, 6.389, 7.023], [7.904, 0.913, 7.023], [10.671, 2.966, 7.023], [-1.581, 5.02, 7.023], [13.832, 1.597, 7.023]]}}, {"contact_thickness": "2 layers", "contact_strains": [0.0407, 0.0407], "area_A2": 146.49, "weight": 0.128, "values": {"electron_barrier_eV": 1.0, "hole_barrier_eV": 0.136, "work_function_of_slab_underside_eV": 5.888, "vacuum_level_change_on_adding_sheet_eV": -0.12, "rigid_work_of_separation_J_per_m2": 0.252, "spacing_between_outer_planes_A": 3.375}, "largest_force_eV_per_A": 0.019, "structure_from_learned_potential": {"cell_A": [[-0.0, 13.006, 0.0], [-11.263, -6.503, 0.0], [0.0, 0.0, 29.964]], "symbols": ["Hf", "Se", "Se", "Hf", "Se", "Se", "Hf", "Se", "Se", "Hf", "Se", "Se", "Hf", "Se", "Se", "Hf", "Se", "Se", "Hf", "Se", "Se", "Hf", "Se", "Se", "Hf", "Se", "Se", "Hf", "Se", "Se", "Hf", "Se", "Se", "Hf", "Se", "Se", "Se", "Se", "Se", "Se", "Se", "Se", "Se", "Se", "Se", "Se", "Se", "Se", "Se", "Nb", "Nb", "Nb", "Nb", "Nb", "Nb", "Nb", "Nb", "Nb", "Nb", "Nb", "Nb", "Nb", "Se", "Se", "Se", "Se", "Se", "Se", "Se", "Se", "Se", "Se", "Se", "Se", "Se", "Se", "Se", "Se", "Se", "Se", "Se", "Se", "Se", "Se", "Se", "Se", "Se", "Se", "Nb", "Nb", "Nb", "Nb", "Nb", "Nb", "Nb", "Nb", "Nb", "Nb", "Nb", "Nb", "Nb", "Se", "Se", "Se", "Se", "Se", "Se", "Se", "Se", "Se", "Se", "Se", "Se", "Se"], "positions_A": [[-11.392, 5.012, 21.391], [-11.392, 7.18, 22.945], [-9.508, 6.098, 19.838], [-7.637, 5.015, 21.398], [-7.629, 7.182, 22.955], [-5.757, 6.094, 19.838], [-9.504, 8.259, 21.401], [-9.507, 10.425, 22.964], [-7.623, 9.353, 19.853], [-11.391, 11.502, 21.418], [-11.398, 13.684, 22.963], [-9.51, 12.599, 19.884], [-5.752, 8.258, 21.397], [-5.743, 10.43, 22.955], [-3.878, 9.341, 19.836], [-7.627, 11.514, 21.415], [-7.628, 13.691, 22.963], [-5.76, 12.608, 19.851], [-9.518, 14.769, 21.419], [-9.516, 16.95, 22.958], [-7.648, 15.854, 19.854], [-2.01, 8.253, 21.401], [-2.003, 10.435, 22.945], [-0.132, 9.337, 19.855], [-3.877, 11.512, 21.388], [-3.878, 13.682, 22.944], [-2.001, 12.597, 19.826], [-5.761, 14.772, 21.399], [-5.76, 16.939, 22.956], [-3.882, 15.849, 19.835], [-2.005, 14.759, 21.389], [-2.012, 16.924, 22.956], [-0.112, 15.848, 19.853], [-3.886, 18.008, 21.396], [-3.882, 20.18, 22.954], [-1.999, 19.086, 19.857], [-0.014, 0.035, 16.492], [-0.887, 3.55, 16.466], [-3.478, 1.029, 16.492], [-6.086, -1.484, 16.467], [-8.693, -3.972, 16.463], [-1.734, 7.054, 16.463], [-4.341, 4.541, 16.479], [-6.932, 2.016, 16.465], [-9.543, -0.468, 16.427], [-2.606, 10.542, 16.491], [-5.214, 8.035, 16.48], [-7.804, 5.531, 16.481], [-10.388, 3.031, 16.465], [-1.459, 1.528, 14.876], [-2.328, 5.042, 14.862], [-4.91, 2.527, 14.869], [-7.503, 0.025, 14.843], [-10.129, -2.483, 14.844], [-3.189, 8.545, 14.87], [-5.785, 6.033, 14.864], [-8.372, 3.533, 14.861], [-10.989, 1.046, 14.842], [-4.052, -0.972, 14.875], [-6.655, -3.484, 14.86], [-9.259, 7.024, 14.869], [-0.585, 11.039, 14.875], [-0.018, 0.027, 13.26], [-0.892, 3.526, 13.251], [-3.476, 1.024, 13.26], [-6.069, -1.484, 13.248], [-8.679, -3.987, 13.248], [-1.753, 7.039, 13.247], [-4.345, 4.529, 13.253], [-6.932, 2.03, 13.247], [-9.543, -0.474, 13.239], [-2.609, 10.538, 13.262], [-5.208, 8.029, 13.252], [-7.809, 5.531, 13.253], [-10.403, 3.041, 13.248], [-2.022, -0.5, 10.22], [-2.888, 3.001, 10.22], [-5.487, 0.5, 10.22], [-8.086, -2.001, 10.22], [-10.686, -4.502, 10.22], [-3.754, 6.503, 10.22], [-6.354, 4.002, 10.22], [-8.953, 1.501, 10.22], [-0.289, 5.502, 10.22], [-4.621, 10.004, 10.22], [-7.22, 7.503, 10.22], [-9.819, 5.002, 10.22], [-1.155, 9.004, 10.22], [-1.444, 1.501, 8.619], [-2.31, 5.002, 8.619], [-4.91, 2.501, 8.619], [-7.509, 0.0, 8.619], [-10.108, -2.501, 8.619], [-3.177, 8.504, 8.619], [-5.776, 6.003, 8.619], [-8.375, 3.502, 8.619], [-10.975, 1.0, 8.619], [-4.043, -1.0, 8.619], [-6.642, -3.502, 8.619], [-9.242, 7.003, 8.619], [-0.578, 11.005, 8.619], [-2.022, -0.5, 7.0], [-2.888, 3.001, 7.0], [-5.487, 0.5, 7.0], [-8.086, -2.001, 7.0], [-10.686, -4.502, 7.0], [-3.754, 6.503, 7.0], [-6.354, 4.002, 7.0], [-8.953, 1.501, 7.0], [-0.289, 5.502, 7.0], [-4.621, 10.004, 7.0], [-7.22, 7.503, 7.0], [-9.819, 5.002, 7.0], [-1.155, 9.004, 7.0]]}, "structure_after_dft": {"cell_A": [[-0.0, 13.006, 0.0], [-11.263, -6.503, 0.0], [0.0, 0.0, 29.964]], "symbols": ["Hf", "Se", "Se", "Hf", "Se", "Se", "Hf", "Se", "Se", "Hf", "Se", "Se", "Hf", "Se", "Se", "Hf", "Se", "Se", "Hf", "Se", "Se", "Hf", "Se", "Se", "Hf", "Se", "Se", "Hf", "Se", "Se", "Hf", "Se", "Se", "Hf", "Se", "Se", "Se", "Se", "Se", "Se", "Se", "Se", "Se", "Se", "Se", "Se", "Se", "Se", "Se", "Nb", "Nb", "Nb", "Nb", "Nb", "Nb", "Nb", "Nb", "Nb", "Nb", "Nb", "Nb", "Nb", "Se", "Se", "Se", "Se", "Se", "Se", "Se", "Se", "Se", "Se", "Se", "Se", "Se", "Se", "Se", "Se", "Se", "Se", "Se", "Se", "Se", "Se", "Se", "Se", "Se", "Se", "Nb", "Nb", "Nb", "Nb", "Nb", "Nb", "Nb", "Nb", "Nb", "Nb", "Nb", "Nb", "Nb", "Se", "Se", "Se", "Se", "Se", "Se", "Se", "Se", "Se", "Se", "Se", "Se", "Se"], "positions_A": [[-11.392, 5.008, 21.398], [-11.392, 7.171, 22.962], [-9.509, 6.096, 19.848], [-7.635, 5.01, 21.413], [-7.629, 7.176, 22.973], [-5.756, 6.092, 19.852], [-9.506, 8.257, 21.418], [-9.505, 10.419, 22.988], [-7.626, 9.356, 19.866], [-11.389, 11.508, 21.442], [-11.399, 13.683, 22.988], [-9.512, 12.598, 19.897], [-5.756, 8.262, 21.411], [-5.74, 10.43, 22.972], [-3.879, 9.34, 19.845], [-7.629, 11.515, 21.436], [-7.625, 13.689, 22.985], [-5.765, 12.608, 19.857], [-9.514, 14.768, 21.44], [-9.519, 16.945, 22.975], [-7.648, 15.851, 19.866], [-2.008, 8.259, 21.418], [-2.007, 10.436, 22.961], [-0.131, 9.332, 19.864], [-3.878, 11.516, 21.393], [-3.873, 13.678, 22.959], [-2.001, 12.596, 19.83], [-5.754, 14.769, 21.413], [-5.757, 16.934, 22.972], [-3.88, 15.848, 19.846], [-1.999, 14.76, 21.397], [-2.01, 16.916, 22.975], [-0.109, 15.85, 19.865], [-3.879, 18.013, 21.414], [-3.884, 20.181, 22.973], [-1.996, 19.085, 19.871], [-0.011, 0.052, 16.49], [-0.874, 3.544, 16.475], [-3.504, 0.965, 16.494], [-6.097, -1.532, 16.482], [-8.683, -4.011, 16.449], [-1.731, 7.024, 16.442], [-4.346, 4.53, 16.53], [-6.917, 1.986, 16.449], [-9.532, -0.503, 16.441], [-2.544, 10.494, 16.492], [-5.21, 7.981, 16.533], [-7.773, 5.5, 16.536], [-10.354, 2.984, 16.473], [-1.501, 1.552, 14.881], [-2.394, 4.971, 14.854], [-4.858, 2.583, 14.87], [-7.497, -0.004, 14.838], [-10.11, -2.512, 14.834], [-3.276, 8.514, 14.867], [-5.785, 6.004, 14.864], [-8.353, 3.592, 14.856], [-10.978, 1.007, 14.832], [-4.061, -1.077, 14.885], [-6.578, -3.563, 14.858], [-9.192, 6.917, 14.868], [-0.503, 11.029, 14.88], [-0.017, 0.047, 13.276], [-0.878, 3.518, 13.238], [-3.497, 0.961, 13.278], [-6.072, -1.523, 13.242], [-8.663, -4.02, 13.259], [-1.749, 7.013, 13.259], [-4.352, 4.519, 13.208], [-6.916, 2.006, 13.262], [-9.529, -0.501, 13.215], [-2.549, 10.501, 13.275], [-5.203, 7.98, 13.207], [-7.777, 5.508, 13.203], [-10.374, 3.003, 13.239], [-2.022, -0.5, 10.222], [-2.888, 3.001, 10.222], [-5.487, 0.5, 10.222], [-8.086, -2.001, 10.222], [-10.686, -4.502, 10.222], [-3.754, 6.503, 10.222], [-6.354, 4.002, 10.222], [-8.953, 1.501, 10.222], [-0.289, 5.502, 10.222], [-4.621, 10.004, 10.222], [-7.22, 7.503, 10.222], [-9.819, 5.002, 10.222], [-1.155, 9.004, 10.222], [-1.444, 1.501, 8.612], [-2.31, 5.002, 8.612], [-4.91, 2.501, 8.612], [-7.509, 0.0, 8.612], [-10.108, -2.501, 8.612], [-3.177, 8.504, 8.612], [-5.776, 6.003, 8.612], [-8.375, 3.502, 8.612], [-10.975, 1.0, 8.612], [-4.043, -1.0, 8.612], [-6.642, -3.502, 8.612], [-9.242, 7.003, 8.612], [-0.578, 11.005, 8.612], [-2.022, -0.5, 6.983], [-2.888, 3.001, 6.983], [-5.487, 0.5, 6.983], [-8.086, -2.001, 6.983], [-10.686, -4.502, 6.983], [-3.754, 6.503, 6.983], [-6.354, 4.002, 6.983], [-8.953, 1.501, 6.983], [-0.289, 5.502, 6.983], [-4.621, 10.004, 6.983], [-7.22, 7.503, 6.983], [-9.819, 5.002, 6.983], [-1.155, 9.004, 6.983]]}}], "notes_on_the_results": {"notes": ["in the first cell, the contact's top layer has distorted, by up to 0.10 Å, as in a charge density wave that fits this cell or by the sheet's pull, while the slab's bottom was held flat, so the barriers and the step in the vacuum level include any change that this makes in the contact", "in the second cell, the contact's top layer has distorted, by up to 0.10 Å, as in a charge density wave that fits this cell or by the sheet's pull, while the slab's bottom was held flat, so the barriers and the step in the vacuum level include any change that this makes in the contact"]}, "run_times": ["starting structure from the learned potential PET-MAD, 2 runs (114 to 162 atoms): 41 to 43 s each on 16 vCPUs (AMD EPYC).", "r²SCAN+rVV10 relaxation in our DFT code, 2 runs (114 to 162 atoms): 2,287 to 5,665 s each on 60 vCPUs (AMD EPYC).", "r²SCAN+rVV10 single point in our DFT code, 2 runs (114 to 162 atoms): 270 to 279 s each on 60 vCPUs (Intel Xeon).", "r²SCAN+rVV10 single points on the whole and its two parts in our DFT code, 2 runs (114 to 162 atoms): 311 to 381 s each on 60 vCPUs (AMD EPYC, Intel Xeon)."]}